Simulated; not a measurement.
{"formula": "MgVBO4", "space_group": "Cmcm", "property": "relaxed structure and formation energy", "method": {"name": "r²SCAN+U (U = 1 eV on V)", "program": "dft", "known_error": "On oxides and halides with a U in our tests, it missed measured formation enthalpies by 0.03 eV per atom and volumes by 1% on average. Its competing phases and elements may have used any of our builds. Put on one zero, their energies agreed within 0.13 meV per atom in nine of ten, but about one magnetic run in fifty ended in another state."}, "notes": ["A learned potential took the relaxation's first steps, and DFT finished it. No distortion of lower symmetry was looked for, except any that an order of spins or orbitals brings, so the crystal may be unstable against one.", "The hull is built from a list of measured and predicted phases of these elements, in the same method. Most of those were relaxed by a learned potential and then loosely by DFT, which in a few left the potential's cell as it was.", "The energies of the metals with a U, and of O₂, F₂ and Cl₂, each have a shift that is fitted to measured formation enthalpies.", "A label such as O1 counts that element's sites, in the structure's order.", "The formation energy is relative to hcp Mg, V's fitted energy, α-rhombohedral B and O₂'s fitted energy.", "Our list of phases has no other structure of this formula, so none was compared.", "Its gap is called direct or indirect in the zone of the magnetic cell, which is twice as large as the crystal's primitive cell and folds its bands.", "In our tests on oxides, the gap in r²SCAN with a U missed measured ones by 0.5 eV on average, and was about as often too wide as too narrow.", "r²SCAN+U can choose the wrong magnetic order, or give one to a crystal that really has none."], "caution": "Some of these results are doubtful; see the notes after them.", "values": {"formation_energy_eV_per_atom": -2.698, "energy_above_hull_meV_per_atom": 94, "band_gap_eV": 1.71, "gap_is_direct": false, "least_direct_gap_eV": 1.73, "density_g_per_cm3": 3.98, "volume_Å3_per_atom": 8.95, "magnetic_order": "antiferromagnetic", "kind_of_order_is_decided_in_this_method": true, "net_moment_μB_per_formula_unit": 0.0, "dimensions_of_bonding": 3, "is_polar": false, "nearest_neighbours_Å": {"B–O": 1.44, "V–O": 1.94, "Mg–O": 1.97}, "neighbours": {"Mg": "6 O (2 at 1.97, 2 at 2.04 and 2 at 2.70 Å) [4 more O at 2.93 Å]", "V": "6 O (2 at 1.94 and 4 at 2.08 Å) [VO₆ octahedron, angles 85 to 95°]", "B": "4 O (2 at 1.44 and 2 at 1.54 Å)", "O1": "1 B at 1.44 Å, 1 V at 1.94 Å and 1 Mg at 1.97 Å", "O2": "1 B at 1.54 Å, 2 Mg at 2.04 and 2.70 Å and 2 V at 2.08 Å"}, "shortest_distances_of_other_pairs_Å": {"Mg–B": 2.58, "Mg–V": 3.02, "V–V": 3.03}, "lowest_mixture_of_other_formulas": [{"formula": "Mg2VO2(BO3)", "space_group": "Pbam", "share_of_atoms": 0.643, "formation_energy_eV_per_atom": -2.877, "structure_is_by_analogy": true}, {"formula": "VBO3", "space_group": "R-3c", "share_of_atoms": 0.357, "formation_energy_eV_per_atom": -2.639, "structure_is_from": "the Materials Project"}], "energy_above_that_mixture_meV_per_atom": 94}, "structure": {"cell": {"a": 5.234, "b": 7.91, "c": 6.052}, "sites": [["Mg", "4c", 0, 0.3304, 0.25], ["V", "4a", 0, 0, 0], ["B", "4c", 0, 0.6569, 0.25], ["O", "8f", 0, 0.2415, 0.5534], ["O", "8g", 0.2323, 0.5379, 0.25]], "relaxed_in": "r²SCAN+U (U = 1 eV on V)", "before_relaxation": {"source": "a calculated one from the Alexandria database", "space_group": "Cmcm", "cell": {"a": 5.29, "b": 8.008, "c": 6.151}, "sites": [["Mg", "4c", 0, 0.3306, 0.25], ["V", "4a", 0, 0, 0], ["B", "4c", 0, 0.657, 0.25], ["O", "8f", 0, 0.2428, 0.5543], ["O", "8g", 0.2319, 0.5379, 0.25]]}}, "notes_on_the_results": {"notes": ["Through its 6 O, Mg shares faces with 2 V, an edge with 1 B, and corners with 4 Mg (Mg–O–Mg 175°), 4 V and 4 B. Through its 6 O, V shares faces with 2 Mg, edges with 2 V, and corners with 4 Mg and 6 B. Through its 4 O, B shares an edge with 1 Mg, and corners with 4 Mg and 6 V.", "Occupations of the d shells' natural orbitals, out of 1 for each spin, with U = 1 eV on V: V, majority 0.99, 0.98, 0.26, 0.21, 0.17 and minority 0.23, 0.19, 0.11, 0.07, 0.06.", "The electrons with a U may settle in several states, and this is the lowest that a search found in this cell."]}, "run_times": {"relaxation_and_ground_state": ["The learned potential PET-OMat, first guess at the structure, which DFT may not use (14 atoms): 10 s on 4 vCPUs (AMD EPYC).", "r²SCAN+U single point, 15 runs: from 6 s (14 atoms, 72 k-points, light settings) to 21 s (28 atoms, 42 k-points, spin-polarised, light settings) on 4 vCPUs (AMD EPYC), summing to 3.0 min.", "r²SCAN+U single point, 5 runs (spin-polarised): from 8 s (28 atoms, 64 k-points, light settings) to 19 s (28 atoms, 144 k-points) on 16 vCPUs (AMD EPYC), summing to 57 s.", "r²SCAN+U search for the lowest filling of the orbitals, 2 runs (spin-polarised, light settings): 10 s (28 atoms, 12 k-points) and 31 s (14 atoms, 3×3×3 k-mesh) on 4 vCPUs (AMD EPYC).", "r²SCAN+U relaxation, 2 runs (spin-polarised): 10 s (14 atoms, 72 k-points, 6 steps) and 15 s (28 atoms, 40 k-points, 5 steps) on 16 vCPUs (AMD EPYC).", "r²SCAN+U single point with band energies, 3 runs (28 atoms, 144 k-points, spin-polarised): from 19 s (bands at 28 k-points) to 27 s (bands at 90 k-points) on 16 vCPUs (AMD EPYC), summing to 66 s.", "Together these used 55 vCPU-minutes."]}}